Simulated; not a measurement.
{"formula": "Tl2CaPbO6", "space_group": "R3", "property": "relaxed structure and formation energy", "method": {"name": "r²SCAN", "program": "dft", "known_error": "On oxides and halides in our tests, it missed measured formation enthalpies by 0.07 eV per atom and volumes by 1% on average. Its competing phases and elements may have used any of our builds. Put on one zero, their energies agreed within 0.13 meV per atom in nine of ten, but about one magnetic run in fifty ended in another state."}, "notes": ["A learned potential took the relaxation's first steps, and DFT finished it. No distortion of lower symmetry was looked for, except any that an order of spins or orbitals brings, so the crystal may be unstable against one.", "The values with spin–orbit coupling rest on a further run, with no atom moved. All the others leave it out. In our tests on four compounds of Pb, formation energies lay 0.12 eV per atom below measured enthalpies on average without the coupling, and 0.03 below with it.", "The hull is built from a list of measured and predicted phases of these elements, in the same method. Most of those were relaxed by a learned potential and then loosely by DFT, which in a few left the potential's cell as it was.", "Without spin–orbit coupling, which lowers free atoms of Tl, Pb, Bi and Po, the cohesive energy is too high.", "A label such as Tl1 counts that element's sites, in the structure's order.", "The formation energy is relative to hcp Tl, fcc Ca, fcc Pb and O₂ molecules.", "Our list of phases has no other structure of this formula, so none was compared."], "caution": "Some of these results are doubtful; see the notes after them.", "values": {"formation_energy_eV_per_atom": -1.355, "energy_above_hull_meV_per_atom": 18, "cohesive_energy_eV_per_atom": 3.97, "band_gap_eV": 0.63, "gap_is_direct": true, "least_direct_gap_eV": 0.63, "density_g_per_cm3": 8.66, "volume_Å3_per_atom": 14.42, "magnetic_order": "none", "formation_energy_with_spin_orbit_eV_per_atom": -1.312, "band_gap_with_spin_orbit_eV": 0.59, "least_direct_gap_with_spin_orbit_eV": 0.59, "dimensions_of_bonding": 3, "is_polar": true, "nearest_neighbours_Å": {"Pb–O": 2.17, "Tl–O": 2.19, "Ca–O": 2.29}, "neighbours": {"Tl1": "6 O (3 at 2.19 and 3 at 2.43 Å)", "Tl2": "6 O (3 at 2.22 and 3 at 2.40 Å) [TlO₆ octahedron, angles 73 to 107°]", "Ca": "6 O (3 at 2.29 and 3 at 2.41 Å) [CaO₆ octahedron, angles 78 to 105°]", "Pb": "6 O (3 at 2.17 and 3 at 2.22 Å) [PbO₆ octahedron, angles 80 to 102°]", "O1": "2 Tl at 2.19 and 2.40 Å, 1 Pb at 2.22 Å and 1 Ca at 2.29 Å", "O2": "1 Pb at 2.17 Å, 2 Tl at 2.22 and 2.43 Å and 1 Ca at 2.41 Å"}, "shortest_distances_of_other_pairs_Å": {"Tl–Pb": 3.25, "Tl–Ca": 3.32}, "lowest_mixture_of_other_formulas": [{"formula": "Tl2O3", "space_group": "Ia-3", "share_of_atoms": 0.5, "formation_energy_eV_per_atom": -0.783, "structure_is_from": "the Materials Project"}, {"formula": "CaPbO3", "space_group": "R-3", "share_of_atoms": 0.5, "formation_energy_eV_per_atom": -1.964, "structure_is_from": "OQMD"}], "energy_above_that_mixture_meV_per_atom": 18}, "structure": {"cell": {"a": 5.753, "c": 15.095}, "sites": [["Tl", "3a", 0, 0, 0], ["Tl", "3a", 0, 0, 0.4991], ["Ca", "3a", 0, 0, 0.22], ["Pb", "3a", 0, 0, 0.7141], ["O", "9b", 0.0058, 0.7177, 0.6152], ["O", "9b", 0.0357, 0.3542, 0.7777]], "relaxed_in": "r²SCAN", "before_relaxation": {"source": "a calculated one from the Alexandria database", "space_group": "R3", "cell": {"a": 5.826, "c": 15.362}, "sites": [["Tl", "3a", 0, 0, 0], ["Tl", "3a", 0, 0, 0.4988], ["Ca", "3a", 0, 0, 0.219], ["Pb", "3a", 0, 0, 0.7127], ["O", "9b", 0.0047, 0.7162, 0.6143], ["O", "9b", 0.0366, 0.3549, 0.777]]}}, "notes_on_the_results": {"notes": ["With a gap as narrow as this crystal's, r²SCAN can put the wrong valley lowest, as it does in Ge.", "Through its 6 O, Tl1 shares a face with 1 Ca, edges with 3 Pb, and corners with 6 Tl (Tl–O–Tl 127 to 131°) and 3 Ca. Through its 6 O, Tl2 shares a face with 1 Pb, edges with 3 Ca, and corners with 6 Tl (Tl–O–Tl 127 to 131°) and 3 Pb. Through its 6 O, Ca shares a face with 1 Tl, edges with 3 Tl, and corners with 3 Tl and 6 Pb. Through its 6 O, Pb shares a face with 1 Tl, edges with 3 Tl, and corners with 3 Tl and 6 Ca.", "No moments survive from a start with parallel spins.", "The band gap is direct, at Γ. The valence bands are as high at a point near k = (0, 0, 0.28), to within 0.01 eV. Here k is in the reciprocal axes of the conventional cell.", "Spin–orbit coupling changes the gap by at most a third, and on average narrows the direct gaps by under a third of the least one, so the bands are taken not to be inverted by it.", "At its size, the gap in r²SCAN is typically 20 to 40% too narrow, by our tests, and can be under half the real one."]}, "run_times": {"relaxation_and_ground_state": ["The learned potential PET-MAD, first guess at the structure, which DFT may not use (10 atoms): 10 s on 4 vCPUs (AMD EPYC).", "r²SCAN single point, 3 runs (10 atoms): from 10 s (98 k-points) to 17 s (320 k-points) on 4 vCPUs (Intel Xeon), summing to 43 s.", "r²SCAN relaxation (10 atoms, 5×5×5 k-mesh, 5 steps): 25 s on 4 vCPUs (Intel Xeon).", "r²SCAN single point with band energies (10 atoms, 196 k-points, bands at 138 k-points): 23 s on 16 vCPUs (Intel Xeon).", "r²SCAN single point with band energies (10 atoms, 196 k-points, bands at 25 k-points): 22 s on 4 vCPUs (Intel Xeon).", "r²SCAN+SOC single point with band energies, 2 runs (10 atoms, 98 k-points): 7 s (bands at 9 k-points) and 13 s (with a search for the band edges over many further k-points) on 16 vCPUs.", "Together these used 18 vCPU-minutes."]}}